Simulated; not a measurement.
{"material": "ZnO with Na on 4.17% of the cation sites and B on 4.17% of the cation sites, stress-free", "wanted": "its permittivity, stiffness and piezoelectric constants", "series": ["ZnO with 2 Na on cation sites and 2 X on cation sites, in a cell of 48 formula units, stress-free: the element X changes", "ZnO with n Na on cation sites and n B on cation sites, in a cell of 48 formula units, stress-free: the number n changes"], "method": "Plane-wave PAW DFT in our DFT code, at 0 K, in a neutral periodic cell of 48 formula units, Zn44Na2B2O48, with a smooth cutoff centred at 570 eV (510 in HSE06). Structures were searched with the learned potential PET-MAD, and relaxed on the forces of r²SCAN+rVV10. The cations are in one fixed quasi-random arrangement. The cell's a and c are relaxed, and it keeps its hexagonal shape. Values in r²SCAN, PBEsol, LDA and HSE06 are each relaxed again in that functional, on its own lattice. Gaps are between the last filled and the first empty level on four k-points that include Γ, after a search for lower electronic states. Optical permittivities and Born charges are by perturbation theory, on k-points that our DFT code refines. The ions' harmonic response, the stiffness and the Berry phases are by finite differences on a shifted 2×2×2 k-mesh, and in HSE06 on those four points.", "definitions": "Permittivities are relative and at fixed strain, stiffnesses are at fixed field, and piezoelectric constants are the proper ones. All are those of one domain, with no part from moving walls, hopping defects or a change of phase. Axis 3 is c, from a cation to the anion that it bonds along c, and the tensors are averaged about it. d33f = e33/C33 and e31f = e31 − e33·C13/C33 are a clamped film's, kt² = e33²/(e33² + ε₀·ε33·C33), and the sound speed is the longitudinal one at open circuit. The effective polar frequency is that at which one vibration with all the Born charges' strength would give the ions' part of the permittivity. The shifts are means along axis 3, for a field or a strain along it, and linearity is tested only there. Coordinations are Hoppe's effective ones.", "known_errors": ["Mean errors of r²SCAN+rVV10 against measurements at room temperature, with marks that were set beforehand: undoped wurtzites' stiffness, 5% on 15 values (mark 10%); undoped wurtzites' piezoelectric constants, 17% on 6 values (mark 20%); undoped wurtzites' static permittivity, 8% on 5 values (mark 15%); d33 in wurtzite alloys other than AlScN, 57% on 4 values (mark 30%), which misses; their gain in d33, 37% on 6 changes with doping (mark 50%); wurtzites' optical permittivity, 12% on 11 values (mark 10%) and 37% on 5 changes with doping (mark 50%), which misses.", "For ZnO and its alloys alone, the sizes were off by these amounts: static permittivity +12 to +18% (2 values); constants e +9 to +43% (3 values); constants d +71 to +122% (2 values); stiffness −19 to +14% (5 values); optical permittivity +13 to +20% (7 values).", "Most alloys' measured values are films' or resonators', and laboratories differ by up to about half, so that error may not all be the method's. Strained films, GaN's piezoelectric constants and hosts other than AlN, GaN and ZnO weren't checked against measurements.", "Against denser k-meshes, in three alloys, the semilocal permittivities, stiffnesses and e33 moved by 0.2% at most, and the shears' e by under 2%.", "In 8 polar cells VASP, along our DFT code's patterns of shifts, differed on average by 12.6% in the ions' part of ε33, 1.2% in e33 and 0.3% in C33.", "In 12 nitride alloys, the standard deviation between two or three quasi-random arrangements was 0 to 8% in e33, 1 to 12% in d33f and 0 to 5% in ε33."], "phases": {"wurtzite": {"static_permittivity_33": {"r²SCAN+rVV10": 9.49, "r²SCAN": 9.63, "PBEsol": 10.66, "LDA": 9.95, "HSE06": 9.13}, "static_permittivity_11": {"r²SCAN+rVV10": 9.01, "r²SCAN": 9.15, "PBEsol": 10.17, "LDA": 9.47, "HSE06": 8.61}, "optical_permittivity_33": {"r²SCAN+rVV10": 4.29, "r²SCAN": 4.24, "PBEsol": 5.01, "LDA": 4.84, "HSE06": 3.7}, "optical_permittivity_11": {"r²SCAN+rVV10": 4.23, "r²SCAN": 4.19, "PBEsol": 4.97, "LDA": 4.79, "HSE06": 3.65}, "e33_C_per_m2": {"r²SCAN+rVV10": 1.26, "r²SCAN": 1.19, "PBEsol": 1.17, "LDA": 1.24, "HSE06": 1.09}, "e31_C_per_m2": {"r²SCAN+rVV10": -0.61, "r²SCAN": -0.58, "PBEsol": -0.58, "LDA": -0.63, "HSE06": -0.52}, "e15_C_per_m2": {"r²SCAN+rVV10": -0.51, "r²SCAN": -0.48, "PBEsol": -0.48, "LDA": -0.52, "HSE06": -0.42}, "d33_pm_per_V": {"r²SCAN+rVV10": 11.7, "r²SCAN": 10.8, "PBEsol": 10.9, "LDA": 10.8, "HSE06": 9.3}, "d31_pm_per_V": {"r²SCAN+rVV10": -5.9, "r²SCAN": -5.4, "PBEsol": -5.5, "LDA": -5.5, "HSE06": -4.5}, "d15_pm_per_V": {"r²SCAN+rVV10": -13.7, "r²SCAN": -12.3, "PBEsol": -13.0, "LDA": -13.3, "HSE06": -9.7}, "d33f_pm_per_V": {"r²SCAN+rVV10": 5.69, "r²SCAN": 5.44, "PBEsol": 5.48, "LDA": 5.27, "HSE06": 5.05}, "e31f_C_per_m2": {"r²SCAN+rVV10": -1.26, "r²SCAN": -1.17, "PBEsol": -1.16, "LDA": -1.25, "HSE06": -1.02}, "thickness_coupling_kt2_percent": {"r²SCAN+rVV10": 7.8, "r²SCAN": 7.1, "PBEsol": 6.4, "LDA": 6.9, "HSE06": 6.4}, "C33_GPa": {"r²SCAN+rVV10": 221, "r²SCAN": 219, "PBEsol": 214, "LDA": 235, "HSE06": 216}, "C11_GPa": {"r²SCAN+rVV10": 204, "r²SCAN": 203, "PBEsol": 196, "LDA": 214, "HSE06": 205}, "C12_GPa": {"r²SCAN+rVV10": 127, "r²SCAN": 122, "PBEsol": 117, "LDA": 132, "HSE06": 115}, "C13_GPa": {"r²SCAN+rVV10": 114, "r²SCAN": 108, "PBEsol": 105, "LDA": 118, "HSE06": 101}, "C44_GPa": {"r²SCAN+rVV10": 37, "r²SCAN": 39, "PBEsol": 37, "LDA": 39, "HSE06": 43}, "sound_speed_along_c_km_per_s": {"r²SCAN+rVV10": 6.54, "r²SCAN": 6.51, "PBEsol": 6.41, "LDA": 6.62, "HSE06": 6.49}, "gap_eV": {"r²SCAN+rVV10": 1.23, "r²SCAN": 1.28, "PBEsol": 0.77, "LDA": 0.85, "HSE06": 2.54}, "lattice_constants_A": {"r²SCAN+rVV10": [3.203, 5.168], "r²SCAN": [3.213, 5.184], "PBEsol": [3.207, 5.186], "LDA": [3.165, 5.125], "HSE06": [3.226, 5.193]}, "what_explains_them_in_r²SCAN+rVV10": {"c_over_a": 1.614, "mean_u": 0.3788, "least_and_most_buckling_of_a_column_A": [0.48, 0.88], "volume_per_cation_site_A3": 22.95, "density_g_per_cm3": 5.595, "by_element": {"Zn": {"coordination": 3.9, "bond_A": 1.964, "bader_charge_e": 1.29, "born_charge_11_33_e": [2.07, 2.12], "shift_against_O_pm_per_MV_per_cm": 0.33, "shift_against_O_pm_per_percent_of_strain": 1.34}, "Na": {"coordination": 4.0, "bond_A": 2.177, "bader_charge_e": 0.85, "born_charge_11_33_e": [1.01, 1.06], "shift_against_O_pm_per_MV_per_cm": 0.01, "shift_against_O_pm_per_percent_of_strain": 1.68}, "B": {"coordination": 4.0, "bond_A": 1.519, "bader_charge_e": 2.41, "born_charge_11_33_e": [2.67, 2.57], "shift_against_O_pm_per_MV_per_cm": 0.13, "shift_against_O_pm_per_percent_of_strain": 0.15}, "O": {"coordination": 3.5, "bond_A": 1.887, "bader_charge_e": -1.32, "born_charge_11_33_e": [-2.05, -2.1]}}, "largest_shear_stress_that_the_held_shape_leaves_GPa": 0.2, "effective_polar_frequency_11_33_per_cm": [401, 390], "ions'_part_of_the_permittivity_33": {"linear": 5.21, "between fields of ±1 MV/cm": 5.21}, "with_the_ions_clamped": {"e33_C_per_m2": -0.65, "C33_GPa": 318}, "ions'_part_of_e33_C_per_m2": {"linear": 1.91, "between strains of ±0.5%": 1.91}}}}, "changes": {"from": "ZnO, stress-free", "the wurtzite phase's static permittivity along c": {"r²SCAN+rVV10": -0.03, "r²SCAN": -0.02, "PBEsol": -0.2, "LDA": -0.16, "HSE06": 0.09, "methods_agree_on_the_sign": "no"}, "the wurtzite phase's e33, in C/m²": {"r²SCAN+rVV10": -0.07, "r²SCAN": -0.07, "PBEsol": -0.08, "LDA": -0.08, "HSE06": -0.07, "methods_agree_on_the_sign": "yes"}, "the wurtzite phase's d33 with its plane clamped, in pm/V": {"r²SCAN+rVV10": -0.26, "r²SCAN": -0.27, "PBEsol": -0.27, "LDA": -0.24, "HSE06": -0.25, "methods_agree_on_the_sign": "yes"}, "the wurtzite phase's thickness coupling kt², in %": {"r²SCAN+rVV10": -0.8, "r²SCAN": -0.7, "PBEsol": -0.5, "LDA": -0.6, "HSE06": -0.7, "methods_agree_on_the_sign": "yes"}, "the wurtzite phase's C33, in GPa": {"r²SCAN+rVV10": -2, "r²SCAN": -2, "PBEsol": -3, "LDA": -4, "HSE06": -3, "methods_agree_on_the_sign": "yes"}}, "r²SCAN+rVV10_structure_of_the_wurtzite_phase": {"cell_A": [[9.608, 0.0, 0.0], [0.0, 11.094, 0.0], [0.0, 0.0, 10.336]], "fractional_positions": {"Zn": "0.9994 0.0002 0.0016; 0.1681 0.2529 0.9984; 0.9982 0.1665 0.2499; 0.1717 0.4173 0.2561; 0.0027 0.0002 0.4986; 0.1727 0.2571 0.4987; 0.0026 0.1681 0.7496; 0.1736 0.4197 0.7375; 0.0060 0.4972 0.9975; 0.1702 0.7466 0.9994; 0.9956 0.6656 0.2481; 0.1678 0.9163 0.2509; 0.0019 0.4996 0.5022; 0.1633 0.7429 0.5010; 0.9950 0.6662 0.7525; 0.1641 0.9145 0.7524; 0.3348 0.9977 0.9943; 0.5042 0.2534 0.0030; 0.3367 0.1662 0.2434; 0.4960 0.4264 0.2568; 0.4921 0.2591 0.5014; 0.3364 0.1648 0.7536; 0.3365 0.4983 0.9980; 0.5038 0.7415 0.0062; 0.3385 0.6630 0.2560; 0.5050 0.9104 0.2500; 0.5000 0.7397 0.4928; 0.3333 0.6645 0.7401; 0.5005 0.9109 0.7525; 0.6665 0.9990 0.9980; 0.8331 0.2499 0.9994; 0.6666 0.1670 0.2527; 0.8322 0.4226 0.2490; 0.6602 0.0008 0.5022; 0.8318 0.2499 0.5025; 0.6642 0.1661 0.7484; 0.8303 0.4182 0.7503; 0.6703 0.5038 0.0091; 0.8290 0.7476 0.0078; 0.8263 0.9120 0.2529; 0.6605 0.5038 0.4919; 0.8286 0.7507 0.4923; 0.6702 0.6672 0.7484; 0.8350 0.9163 0.7506", "Na": "0.3341 0.0030 0.5035; 0.4973 0.4248 0.7456", "B": "0.3274 0.5062 0.4999; 0.6659 0.6642 0.2534", "O": "0.9941 0.9959 0.1921; 0.1646 0.2529 0.1892; 0.0032 0.1723 0.4406; 0.1984 0.4403 0.4482; 0.0000 0.0012 0.6897; 0.1696 0.2509 0.6880; 0.0013 0.1670 0.9408; 0.1720 0.4184 0.9283; 0.0036 0.4988 0.1892; 0.1708 0.7446 0.1918; 0.9942 0.6631 0.4358; 0.1540 0.9030 0.4353; 0.0010 0.4997 0.6902; 0.1630 0.7472 0.6907; 0.9971 0.6671 0.9451; 0.1640 0.9135 0.9451; 0.3383 0.9949 0.1881; 0.5057 0.2612 0.1960; 0.3327 0.1853 0.4267; 0.4619 0.4430 0.4517; 0.3332 0.9958 0.7153; 0.4992 0.2403 0.6848; 0.3365 0.1683 0.9472; 0.5075 0.4204 0.9575; 0.3316 0.5024 0.1864; 0.5337 0.7264 0.2036; 0.3305 0.6357 0.4480; 0.5121 0.9011 0.4339; 0.3200 0.5095 0.6411; 0.5020 0.7451 0.6815; 0.3370 0.6649 0.9325; 0.5026 0.9070 0.9468; 0.6665 0.0008 0.1882; 0.8313 0.2555 0.1904; 0.6619 0.1711 0.4422; 0.8323 0.4178 0.4377; 0.6666 0.9965 0.6924; 0.8340 0.2505 0.6921; 0.6676 0.1652 0.9401; 0.8337 0.4188 0.9432; 0.6662 0.5343 0.2076; 0.7955 0.7304 0.2036; 0.6669 0.6647 0.3987; 0.8308 0.9192 0.4402; 0.6835 0.5106 0.6735; 0.8343 0.7520 0.6818; 0.6691 0.6655 0.9367; 0.8342 0.9119 0.9430"}}, "run_times": ["one phase's search with PET-MAD, and its r²SCAN+rVV10 relaxations in our DFT code, 2 runs (96 atoms): 93 to 138 s each on 8 vCPUs (AMD EPYC).", "r²SCAN+rVV10 relaxations and responses to fields and strains, for 1 phase, in our DFT code (96 atoms): 114 s on one H100.", "the phases relaxed again in r²SCAN, in our DFT code, with steps from PET-MAD (96 atoms): 59 s on 8 vCPUs (Intel Xeon).", "r²SCAN relaxations and responses to fields and strains, for 1 phase, in our DFT code (96 atoms): 75 s on one H100.", "the phases relaxed again in PBEsol, in our DFT code, with steps from PET-MAD (96 atoms): 67 s on 8 vCPUs (AMD EPYC).", "PBEsol relaxations and responses to fields and strains, for 1 phase, in our DFT code (96 atoms): 69 s on one H100.", "the phases relaxed again in LDA, in our DFT code, with steps from PET-MAD (96 atoms): 46 s on 8 vCPUs (AMD EPYC).", "LDA relaxations and responses to fields and strains, for 1 phase, in our DFT code (96 atoms): 61 s on one H100.", "HSE06 relaxations and responses to fields and strains, for 1 phase, in our DFT code (96 atoms): 271 s on one H100."]}